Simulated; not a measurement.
{"formula": "CuBe2GaS4", "space_group": "I-42m", "property": "phonon spectrum", "method": {"name": "harmonic phonons by finite displacements in r²SCAN", "program": "The DFT code for the forces and phonopy 4.13 for the interpolation, with our own scripts for the force constants and sums", "known_error": "In our tests of r²SCAN on insulators without moments, the highest optical frequency at Γ, without any longitudinal shift, was typically 1.3% from the measured one (91 crystals) and the entropy at 298 K 1.2% (62), with nine in ten within about 6 and 4%, but one soft polar mode was 30% too low."}, "notes": ["The force constants are from frozen waves at 4 distinct wavevectors, on a superlattice that is at least 10 Å across.", "The LO–TO splitting is from Born charges and ε∞ found by perturbation theory with r²SCAN.", "The optical frequencies at Γ are without the shift of the longitudinal modes.", "The sums over the modes are given whether or not the crystal survives to each temperature, and leave out anharmonicity and thermal expansion.", "An instability between the calculated wavevectors could be missed, as could a weak one to a uniform strain.", "The Debye temperature is that of a Debye spectrum with the same mean frequency, and can lie far from the usual one, which rests on the sound waves.", "The dispersion's lines are in the reciprocal axes of the conventional cell, and run from Γ up to the wave that doubles the primitive cell. A point with * is interpolated, which is least sure for the lowest branches, and can make a real mode imaginary. At ζ = 0 the longitudinal modes have their shift for that direction.", "Wavevectors q are in the reciprocal axes of the conventional cell.", "The remaining notes are on the crystal's structure and ground state.", "r²SCAN puts Cu's and Ag's filled d levels too high, so such a compound's gap is typically 0.6 to 1.1 eV too narrow, and can close."], "structure": {"cell": {"a": 5.076, "c": 10.202}, "sites": [["Cu", "2a", 0, 0, 0], ["Be", "4d", 0, 0.5, 0.25], ["Ga", "2b", 0, 0, 0.5], ["S", "8i", 0.2495, 0.2495, 0.1363]], "relaxed_in": "r²SCAN", "starting_structure": "a calculated one, made by putting other elements into a structure from the Materials Project or the Crystallography Open Database and relaxing it with the learned potential PET-OMat"}, "values": {"has_imaginary_modes": false, "highest_frequency_cm-1": 609, "optical_frequencies_at_gamma_cm-1": [126, 128, 128, 173, 173, 263, 263, 288, 288, 310, 328, 361, 361, 366, 402, 439, 485, 485, 512, 512, 557], "highest_longitudinal_frequency_at_gamma_cm-1": 609, "frequencies_at_zone_boundary_cm-1": {"q = (1/2, 1/2, 0)": [85, 93, 98, 105, 140, 143, 145, 160, 247, 268, 282, 294, 301, 331, 366, 371, 373, 394, 485, 494, 505, 511, 522, 542], "q = (0, 0, 1)": [89, 89, 110, 126, 126, 158, 158, 158, 226, 250, 280, 280, 315, 338, 361, 361, 374, 403, 432, 480, 480, 538, 538, 609], "q = (1/2, 0, 1/2)": [100, 101, 104, 113, 132, 141, 213, 220, 239, 243, 274, 276, 304, 315, 346, 377, 384, 386, 471, 473, 503, 510, 543, 548]}, "dispersion_cm-1": {"(ζ, 0, 0)": {"ζ = 0": [0, 0, 0, 126, 128, 128, 173, 175, 263, 263, 288, 289, 310, 328, 361, 366, 369, 402, 439, 485, 510, 512, 555, 557], "ζ = 1/4*": [62, 69, 90, 120, 126, 133, 180, 188, 249, 260, 278, 289, 309, 323, 354, 368, 380, 397, 444, 483, 514, 519, 538, 551], "ζ = 1/2*": [97, 103, 103, 120, 132, 133, 215, 220, 236, 245, 270, 277, 310, 310, 346, 377, 384, 387, 468, 475, 511, 518, 533, 544], "ζ = 3/4*": [93, 96, 108, 131, 132, 136, 180, 197, 227, 256, 279, 283, 312, 316, 352, 366, 382, 393, 440, 488, 497, 529, 539, 575], "ζ = 1": [89, 89, 110, 126, 126, 158, 158, 158, 226, 250, 280, 280, 315, 338, 361, 361, 374, 403, 432, 480, 480, 538, 538, 609]}, "(ζ, ζ, 0)": {"ζ = 0": [0, 0, 0, 126, 128, 128, 173, 175, 263, 263, 288, 289, 310, 328, 361, 366, 369, 402, 439, 485, 510, 512, 555, 557], "ζ = 1/8*": [39, 49, 72, 123, 128, 131, 171, 186, 254, 262, 279, 291, 312, 326, 359, 363, 377, 400, 441, 485, 514, 514, 542, 558], "ζ = 1/4*": [70, 93, 110, 119, 122, 130, 166, 221, 225, 258, 262, 293, 317, 321, 355, 367, 385, 393, 456, 486, 513, 518, 529, 548], "ζ = 3/8*": [88, 96, 103, 111, 132, 139, 161, 174, 249, 257, 273, 292, 307, 328, 359, 370, 381, 393, 481, 486, 508, 511, 529, 539], "ζ = 1/2": [85, 93, 98, 105, 140, 143, 145, 160, 247, 268, 282, 294, 301, 331, 366, 371, 373, 394, 485, 494, 505, 511, 522, 542]}, "(0, 0, ζ)": {"ζ = 0": [0, 0, 0, 128, 128, 128, 173, 173, 263, 278, 288, 288, 310, 328, 361, 361, 366, 408, 439, 485, 485, 512, 512, 609], "ζ = 1/4*": [34, 34, 52, 126, 128, 128, 170, 170, 256, 275, 287, 287, 315, 328, 361, 361, 366, 408, 438, 484, 484, 516, 516, 609], "ζ = 1/2*": [63, 63, 98, 124, 128, 128, 165, 165, 243, 267, 284, 284, 324, 325, 361, 361, 367, 407, 436, 482, 482, 526, 526, 609], "ζ = 3/4*": [82, 82, 111, 127, 127, 143, 160, 160, 231, 256, 281, 281, 318, 334, 361, 361, 372, 404, 433, 480, 480, 535, 535, 609], "ζ = 1": [89, 89, 110, 126, 126, 158, 158, 158, 226, 250, 280, 280, 315, 338, 361, 361, 374, 403, 432, 480, 480, 538, 538, 609]}}, "density_of_states": {"bin_width_cm-1": 40, "percent_of_modes": [0, 2, 12, 12, 5, 5, 10, 11, 5, 13, 1, 4, 11, 8, 1, 0]}, "mean_frequency_cm-1": 303, "mean_frequency_by_element_cm-1": {"Cu": 134, "Be": 465, "Ga": 191, "S": 293}, "debye_temperature_of_the_mean_frequency_K": 582, "widest_gap_cm-1": 24, "branch_groups": [{"branches": 14, "range_cm-1": [0, 338], "kinetic_energy_percent": {"S": 55, "Cu": 21, "Ga": 17}}, {"branches": 4, "range_cm-1": [346, 408], "kinetic_energy_percent": {"S": 84, "Ga": 15}}, {"branches": 6, "range_cm-1": [432, 609], "kinetic_energy_percent": {"Be": 85, "S": 15}}], "zero_point_energy_meV_per_atom": 56.4, "vibrational_free_energy_meV_per_atom": {"50 K": 56, "100 K": 54, "200 K": 44, "298 K": 26, "600 K": -69, "1000 K": -252}, "vibrational_entropy_J_per_K_mol_atoms": {"50 K": 1.4, "100 K": 5.5, "200 K": 14.3, "298 K": 21.8, "600 K": 37.4, "1000 K": 49.8}, "isochoric_heat_capacity_J_per_K_mol_atoms": {"50 K": 3.4, "100 K": 8.9, "200 K": 16.8, "298 K": 20.4, "600 K": 23.6, "1000 K": 24.5}, "isochoric_specific_heat_at_298_K_J_per_g_K": 0.585, "mean_on_site_force_constant_N_per_m": {"Cu": 84, "Be": 122, "Ga": 200, "S": 183}, "rms_displacement_along_one_axis_at_298_K_Å": {"Cu": 0.101, "Be": 0.092, "Ga": 0.08, "S": 0.077}, "rms_displacement_along_one_axis_at_0_K_Å": {"Cu": 0.048, "Be": 0.068, "Ga": 0.041, "S": 0.047}, "rms_displacement_by_axis_at_298_K_Å": {"Cu": {"c": 0.098, "perpendicular to c": 0.102}, "Be": {"c": 0.092, "perpendicular to c": 0.092}, "Ga": {"c": 0.077, "perpendicular to c": 0.082}, "S": {"c": 0.077, "perpendicular to c": 0.077}}}, "ground_state": {"method": "r²SCAN", "program": "dft", "energy_above_hull_meV_per_atom": 27, "magnetic_order": "none"}, "notes_on_the_results": {"notes": ["The zone's boundary is listed only where a wave doubles the cell. The softest mode there has 57% of its kinetic energy on Cu, 23% on Ga and 20% on S, and moves the atoms mostly perpendicular to c. Cu moves furthest."]}, "run_times": {"this_property": ["r²SCAN single point, 11 runs (8 atoms, 6×6×6 k-mesh): 12 to 23 s each on 4 vCPUs (AMD EPYC), summing to 3.4 min.", "r²SCAN single point, 24 runs (16 atoms, 108 k-points): 9 to 17 s each on 16 vCPUs (AMD EPYC), summing to 4.6 min.", "r²SCAN DFPT permittivity and Born charges with their ground state (8 atoms, 128 k-points, further k-points of its own for the field's response): 21 s on 4 vCPUs (AMD EPYC).", "phonopy, phonon spectrum and thermal properties from given force constants (8 atoms): 2 s on 4 vCPUs (AMD EPYC).", "phonopy, phonon density of states from given force constants (8 atoms): 2 s on 4 vCPUs (AMD EPYC).", "phonopy, phonon dispersion from given force constants (8 atoms): 2 s on 4 vCPUs (AMD EPYC).", "Together these used 89 vCPU-minutes."]}}